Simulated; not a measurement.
{"formula": "LiLaCd2O4", "space_group": "Cmcm", "property": "effective masses", "method": {"name": "r²SCAN without spin–orbit coupling or phonons, as the bare bands' conductivity masses, averaged over each edge's carriers at 300 K", "program": "The DFT code and BoltzTraP2 26.3.1", "known_error": "In our tests against HSE06 with spin–orbit coupling, r²SCAN's mean masses were 8% off for the electrons of 12 semiconductors and 13% off for the holes of nine, which were mostly too light."}, "notes": ["A carrier's mass is the harmonic mean over directions.", "The distance to the next band is the least at one k-point, among the states within 0.1 eV of the edge.", "Coordinates of k are in the reciprocal axes of the conventional cell.", "The remaining notes are on the crystal's structure and ground state.", "The gap of an oxide of Zn, Cd, In or tetravalent Sn in r²SCAN is often half the real one."], "structure": {"cell": {"a": 3.394, "b": 10.981, "c": 11.115}, "sites": [["Li", "4c", 0, 0.1551, 0.25], ["La", "4c", 0, 0.888, 0.25], ["Cd", "8f", 0, 0.3693, 0.5511], ["O", "4a", 0, 0, 0], ["O", "4c", 0, 0.5542, 0.25], ["O", "8f", 0, 0.2748, 0.1277]], "relaxed_in": "r²SCAN", "starting_structure": "a calculated one from the Alexandria database"}, "values": {"electron_mass_mₑ": 0.32, "electron_masses_by_direction_mₑ": {"along c": 0.28, "along a": 0.3, "along b": 0.41}, "electron_density_of_states_mass_mₑ": 0.32, "effective_density_of_conduction_states_at_300_K_per_cm3": 4.5e+18, "conduction_bottom_at": "Γ", "distance_to_the_next_conduction_band_eV": 1.41, "hole_mass_mₑ": 2.1, "hole_masses_by_direction_mₑ": {"along c": 1.1, "along a": 2.4, "along b": 18}, "hole_density_of_states_mass_mₑ": 5.8, "effective_density_of_valence_states_at_300_K_per_cm3": 3.5e+20, "valence_top_at": "zone-boundary point k = (0, 1, 0)", "distance_to_the_next_valence_band_eV": 0.0}, "ground_state": {"method": "r²SCAN", "program": "dft", "energy_above_hull_meV_per_atom": 40, "magnetic_order": "none"}, "notes_on_the_results": {"notes": ["The valence band comes within 0.02 eV of its top at Γ too."]}, "run_times": {"this_property": ["r²SCAN single point with band energies, 6 runs (16 atoms, 48 k-points): from 11 s (bands at 66 k-points) to 29 s (bands at 281 k-points) on 16 vCPUs (Intel Xeon), summing to 1.8 min.", "r²SCAN single point with band energies (16 atoms, 48 k-points, bands at 1 k-point): 18 s on 4 vCPUs (Intel Xeon).", "BoltzTraP2, band interpolation and Boltzmann transport (16 atoms, 5 bands, 714 irreducible k-points): 24 s on 4 vCPUs (Intel Xeon).", "Together these used 32 vCPU-minutes."]}}